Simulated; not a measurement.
{"formula": "Fe2Co8Ni", "space_group": "C2/m", "property": "electric field gradients and quadrupole couplings", "method": {"name": "r²SCAN", "program": "our DFT code", "known_error": "In our tests on 74 crystals, none a known magnet or with a U, 83 quadrupole couplings lay typically 10% from the measured ones, but small ones can be far off, and in four salts with nearly degenerate d orbitals Fe's Mössbauer splittings were mostly 1.6 to 3 times too large."}, "notes": ["The gradients are for atoms at rest. Vzz is the tensor's principal value of largest size. A coupling is the size of eQVzz/h, for the isotope's tabulated quadrupole moment Q (Stone, IAEA, INDC(NDS)-0833, 2021). A site's number counts its element's sites in the structure's order.", "The gradient at Ni is less sure than the known error says. In our repeats of gradients over 0.3 × 10²¹ V/m² that passed our other checks, our DFT code's and VASP's sizes differed by over a quarter at 17 of 48 sites of Ni and 12 of 44 of Ir, against 4% of all others.", "The gradients are those of the magnetic state, whose order, uneven filling of the orbitals or slight distortion can give a site a gradient or an asymmetry that the structure's symmetry forbids. Where it makes a site's atoms differ, the largest is given. An NQR line leaves out the hyperfine field of that order, which would split it.", "The remaining notes are on the crystal's structure and ground state.", "r²SCAN puts the magnetic metals Cr, Fe and Co too low in energy beside many of their compounds, so one that has been made can seem unstable, most of all where that element is among its competing phases.", "r²SCAN can give a metal moments that are too large, or that the real one lacks, and can choose the wrong order."], "caution": "Some of these results are doubtful; see the notes after them.", "structure": {"cell": {"a": 16.391, "b": 2.49, "c": 6.116, "beta": 104.59}, "sites": [["Fe", "4i", 0.2756, 0, 0.1926], ["Co", "4i", 0.0869, 0, 0.718], ["Co", "4i", 0.1801, 0, 0.4397], ["Co", "4i", 0.3663, 0, 0.9201], ["Co", "4i", 0.4533, 0, 0.6405], ["Ni", "2a", 0, 0, 0]], "relaxed_in": "r²SCAN", "starting_structure": "a calculated one from the Alexandria database"}, "values": {"sites": {"Fe": {"Vzz_1e21_V_per_m2": 1.34, "asymmetry": 0.61}, "Co1": {"Vzz_1e21_V_per_m2": 1.91, "asymmetry": 0.72, "Vzz_axis": "at 41° to its shortest bond (to Co)", "isotope": "59Co", "quadrupole_coupling_size_MHz": 19.4, "highest_NQR_line_MHz": 3.93}, "Co2": {"Vzz_1e21_V_per_m2": -1.75, "asymmetry": 0.42, "Vzz_axis": "along c", "isotope": "59Co", "quadrupole_coupling_size_MHz": 17.7, "highest_NQR_line_MHz": 3.73}, "Co3": {"Vzz_1e21_V_per_m2": -1.25, "asymmetry": 0.07, "Vzz_axis": "at 82° to its shortest bond (to Ni)", "isotope": "59Co", "quadrupole_coupling_size_MHz": 12.7, "highest_NQR_line_MHz": 2.73}, "Co4": {"Vzz_1e21_V_per_m2": 1.66, "asymmetry": 0.91, "Vzz_axis": "at 80° to its shortest bond (to Co)", "isotope": "59Co", "quadrupole_coupling_size_MHz": 16.8, "highest_NQR_line_MHz": 3.29}, "Ni": {"Vzz_1e21_V_per_m2": -2.11, "asymmetry": 0.39, "isotope": "61Ni", "quadrupole_coupling_size_MHz": 8.27, "highest_NQR_line_MHz": 4.24}}}, "ground_state": {"method": "r²SCAN", "program": "our DFT code", "energy_above_hull_meV_per_atom": 93, "magnetic_order": "ferromagnetic"}, "notes_on_the_results": {"notes": ["By Löwdin's projections, Co1's d orbitals hold 7.77 electrons, and dxy + dx²−y² − (dxz + dyz)/2 − dz² is +0.07, with z along the axis of Vzz; Co2's d orbitals hold 7.78 electrons, and dxy + dx²−y² − (dxz + dyz)/2 − dz² is −0.07, with z along the axis of Vzz; Co4's d orbitals hold 7.74 electrons, and dxy + dx²−y² − (dxz + dyz)/2 − dz² is +0.05, with z along the axis of Vzz. These counts move charge from anions to cations, so they compare only between sites with like neighbours, and to about 0.03 electron. A positive imbalance makes Vzz more positive, but uneven p orbitals, which aren't counted, often outweigh it.", "At Fe and Ni, a coarser mesh of k-points may change the gradient by up to a quarter, or by 0.04 × 10²¹ V/m² where it is small.", "Where the asymmetry is near 1, Vzz's sign and axis say little."]}, "run_times": {"this_property": ["Our DFT code, r²SCAN single point with electric field gradients, 2 runs (11 atoms, spin-polarised): 49 s (784 k-points) and 2.9 min (1,875 k-points) on 16 vCPUs (AMD EPYC).", "Our DFT code, r²SCAN single point (11 atoms, 784 k-points, spin-polarised): 72 s on 16 vCPUs (AMD EPYC).", "Together these used 78 vCPU-minutes."]}}